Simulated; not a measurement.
{"property": "hyperfine couplings of a paramagnetic defect, as ESR and ENDOR would see them", "host": "wurtzite AlN", "formula": "AlN", "defect": "Sn on a site of Al", "symbol": "Sn_Al", "charge": 0, "spin_S": "1/2", "method": "Every coupling is calculated by DFT, and not measured, in the plane-wave PAW program VASP 6.6.1 (a patched build), with the tensors as in Szász, Hornos, Marsman and Gali (Phys. Rev. B 88, 075202). Each is under its method's name: the screened hybrid HSE06; DD-PBE0, an unscreened hybrid with a share of 1/ε∞ = 0.236 of exact exchange (with ε∞ from r²SCAN in our DFT code); the meta-GGA r²SCAN; or the GGA PBEsol. With less exact exchange a trapped carrier tends to spread further. The cell has 160 sites, on r²SCAN's lattice from our DFT code, with the Γ point alone, a cutoff of 400 eV and the PAW files Al_GW, N and Sn_d_GW. The starting structure and the spin came from an earlier search over sites, shapes and spins, in r²SCAN and HSE06 in our DFT code. HSE06 relaxed it at that spin, aiming at forces under 0.05 eV/Å. Each method was then made self-consistent at that one structure and spin, from HSE06's orbitals. To show the one k-point's error, which is probably smaller in the hybrids, PBEsol was also run on a 2×2×2 Monkhorst–Pack mesh. The contact term includes VASP's perturbative term for the core's polarisation at N, which VASP finds with a GGA's potential in every method. It leaves out the frozen core's polarisation at Al and Sn. The calculation is scalar-relativistic, with no spin–orbit coupling, and so has no g shift and no orbital term. It has no vibrations either. Nuclear spins, moments and abundances are from EasySpin's table, after Stone (IAEA INDC(NDS)-0658 and 0650).", "lab_check": "For nuclei other than transition-metal guests' own, the method passed its check against 73 measured couplings of 45 centres: HSE06's median error in a coupling's size was 7%, with 65 within 30%. DD-PBE0's was 7%, r²SCAN's 10% and PBEsol's 19%. HSE06's median error in 16 measured quadrupole couplings' sizes was 8%, and 58 of 71 centres had the point group of their source's model. Signs weren't checked, and many of the measured values were read from abstracts or from others' tables. Another 8 measured centres have no finished calculation.", "known_error": "In tests in HSE06 on a few centres, the largest coupling of the atom with the most spin changed by up to 7% in a cell twice as large (5 centres, in SiC, AlN, Si₃N₄ and HfO₂), by up to 3% with a higher cutoff and finer grids (9 centres), and by under 1% when relaxed further (10). In the first two of those tests, weaker couplings changed by up to 11% and 6%. All of those were at the Γ point. For five more centres in smaller cells of InGaZnO₄, In₂O₃ and ZnO, three of them at a mean-value point, the higher cutoff and finer grids changed none by over 4%. In narrower gaps the spin reaches further, and the errors are larger: for Se⁺ in Si, in PBEsol, 512 sites on a mesh changed the nearest Si's coupling by about 20%, and a weaker one by over a factor of two. Each PAW file was tested on a few small radicals or free ions, against all-electron X2C in PySCF in the same functional, with the coupling's operator by our own code. Each isotope below has VASP's error in a for the worst test with s-like spin, and for the worst with pure p or d spin, whose a comes from polarisation alone, where there was such a test. Those errors are percentages of the all-electron HSE06 value, and a positive one lies on the side away from zero. With p or d spin, much of r²SCAN's and PBEsol's difference from HSE06 in a is this error in the core's treatment, so b and the atoms' spins compare the functionals more fairly. The field gradients weren't tested in that way. Quadrupole couplings of B, Zn, Ga, Ge and In may be somewhat off. Searching 61 defects again, with three times the random moves, found a lower state at 7 of their 183 stable charges (4%).", "definitions": "Couplings are for H = S·A·I, with the state's whole spin S, and include the sign of the isotope's magnetic moment. The isotropic part a is the contact term. The axial part b is half of the dipolar principal value of largest size, so an axial tensor has a + 2b along its axis and a − b across it. At g = 2, 28.0 MHz splits a line by 1 mT. Vzz is the electric field gradient's principal value of largest size, and η is |Vxx − Vyy|/|Vzz|. In the methods other than HSE06, b and Vzz are from the principal values whose axes lie nearest to HSE06's. An atom's spin is the net spin, in electrons, of all the space that is nearer to it than to any other atom, so a vacancy's is shared among its neighbours. The parts by angular momentum are those within its PAW sphere, which misses much of a diffuse orbital and can take in some of a neighbour's. Places are in Å from the defect's middle. They and the axes are in the Cartesian frame of the primitive cell below. A small v is a vacancy.", "notes": ["In the search this charge was never the lowest, at any Fermi level in the gap, so it would be seen only out of equilibrium, as after light or irradiation.", "The quadrupole coupling of Al may be somewhat too small, through its PAW file."], "structure_in_HSE06": {"in_words": "One Sn lies on a 4-fold site of Al, with 4 N at 2.10 to 2.16 Å.", "atoms_as_element_x_y_z_spin": ["Sn 0.00 0.00 0.00 0.26", "N -1.73 -0.99 -0.66 0.01", "N -0.18 1.97 -0.77 0.16", "N 1.61 -1.14 -0.77 0.16", "N -0.17 -0.09 2.15 0.16"]}, "spin_on_all_atoms_by_element": {"HSE06": {"Al": 0.14, "N": 0.59, "Sn": 0.26}, "DD-PBE0": {"Al": 0.14, "N": 0.6, "Sn": 0.26}, "r²SCAN": {"Al": 0.14, "N": 0.6, "Sn": 0.26}, "PBEsol": {"Al": 0.17, "N": 0.59, "Sn": 0.23}, "PBEsol on the mesh": {"Al": 0.14, "N": 0.6, "Sn": 0.25}}, "isotopes": {"¹¹⁹Sn": {"I": "1/2", "γ/2π_MHz/T": -15.966, "natural_abundance_percent": 8.59, "tests_on_radicals": {"with s-like spin": {"all_electron_a_in_HSE06_MHz": -4108, "VASP's_error_percent": {"HSE06": -2, "r²SCAN": -3, "PBEsol": 4}}, "with pure p spin": {"all_electron_a_in_HSE06_MHz": -1134, "VASP's_error_percent": {"HSE06": -9, "r²SCAN": -22, "PBEsol": 8}}, "VASP's_error_in_b_in_HSE06_percent": 0}}, "¹⁴N": {"I": "1", "γ/2π_MHz/T": 3.078, "Q_barn": 0.02044, "natural_abundance_percent": 99.632, "tests_on_radicals": {"with s-like spin": {"all_electron_a_in_HSE06_MHz": 127, "VASP's_error_percent": {"HSE06": 2, "r²SCAN": 13, "PBEsol": 5}}, "with pure p spin": {"all_electron_a_in_HSE06_MHz": 26.2, "VASP's_error_percent": {"HSE06": 6, "r²SCAN": 67, "PBEsol": 22}}, "VASP's_error_in_b_in_HSE06_percent": 3}}, "²⁷Al": {"I": "5/2", "γ/2π_MHz/T": 11.103, "Q_barn": 0.1466, "natural_abundance_percent": 100.0, "tests_on_radicals": {"with s-like spin": {"all_electron_a_in_HSE06_MHz": 640, "VASP's_error_percent": {"HSE06": -1, "r²SCAN": -5, "PBEsol": 0}}, "with pure p spin": {"all_electron_a_in_HSE06_MHz": -118, "VASP's_error_percent": {"HSE06": 4, "r²SCAN": 11, "PBEsol": -4}}, "VASP's_error_in_b_in_HSE06_percent": 0}}}, "about_the_shells": "No symmetry was imposed on the runs. The approximate point group has those of the crystal's operations that keep the nearby atoms within 0.07 Å (0.2 Å in a flexible network, if its bonds match), and the main spins and their couplings within 15%, in HSE06 or on a mesh if one was run. Spins and tensors are averaged over it, since the supercell and its k-point often have less symmetry than the defect. Where they split like nuclei by more than that, the group found is too low. A shell is the nuclei of one element that lie about as far from the defect's middle and whose principal values match within about 5% of the largest, by symmetry or by chance. Its values are their mean, and its place, neighbours and axis are those of one of them. Only the defect's own atoms, those with the most spin and the most strongly coupled are given, and none that lies nearly as close to the defect's image in the next cell. The values are for one frozen structure, whose spin can be gathered on fewer atoms than ESR finds. A real centre that hops or tunnels between like distortions shows their average, and one on another of the host's sites may differ.", "approximate_point_group": "Cs", "shells": [{"nucleus": "¹¹⁹Sn", "count": 1, "role": "the defect's own and the one with the most spin in HSE06", "place_Å": "0.00 0.00 0.00", "neighbours": "4 N at 2.10 to 2.16 Å", "spin_on_each_atom": {"HSE06": 0.263, "DD-PBE0": 0.261, "r²SCAN": 0.261, "PBEsol": 0.231, "PBEsol on the mesh": 0.252}, "spin_in_its_sphere_in_HSE06": {"s": 0.216, "p": 0.017, "d": 0.014, "f": 0.024}, "isotropic_a_MHz": {"HSE06": -10741, "DD-PBE0": -10711, "r²SCAN": -11366, "PBEsol": -9980, "PBEsol on the mesh": -10895}, "axial_b_MHz": {"HSE06": -112, "DD-PBE0": -110, "r²SCAN": -107, "PBEsol": -64.4, "PBEsol on the mesh": -74.0}, "principal_values_in_HSE06_MHz": [-10965, -10630, -10627], "axis_of_b_in_HSE06": "0.79 0.46 0.41"}, {"nucleus": "¹⁴N", "count": 3, "place_Å": "-0.17 -0.09 2.15", "from_the_nearest_atom_with_the_most_spin_Å": 2.16, "neighbours": "3 Al at 1.85 to 1.88 Å and 1 Sn at 2.16 Å", "spin_on_each_atom": {"HSE06": 0.155, "DD-PBE0": 0.156, "r²SCAN": 0.155, "PBEsol": 0.141, "PBEsol on the mesh": 0.151}, "spin_in_its_sphere_in_HSE06": {"s": 0.023, "p": 0.097}, "isotropic_a_MHz": {"HSE06": 70.2, "DD-PBE0": 70.1, "r²SCAN": 72.1, "PBEsol": 64.4, "PBEsol on the mesh": 63.2}, "core's_part_of_a_in_HSE06_MHz": -6.29, "axial_b_MHz": {"HSE06": 7.39, "DD-PBE0": 7.41, "r²SCAN": 7.35, "PBEsol": 6.38, "PBEsol on the mesh": 6.98}, "principal_values_in_HSE06_MHz": [85.0, 63.0, 62.7], "axis_of_b_in_HSE06": "-0.20 -0.12 0.97", "quadrupole_coupling_eQVzz/h_MHz": {"HSE06": 1.07, "DD-PBE0": 1.07, "r²SCAN": 1.07, "PBEsol": 1.17, "PBEsol on the mesh": 1.03}, "η_in_HSE06": 0.19}, {"nucleus": "¹⁴N", "count": 1, "place_Å": "-1.73 -0.99 -0.66", "from_the_nearest_atom_with_the_most_spin_Å": 2.1, "neighbours": "3 Al at 1.89 to 1.91 Å and 1 Sn at 2.10 Å", "spin_on_each_atom": {"HSE06": 0.013, "DD-PBE0": 0.013, "r²SCAN": 0.012, "PBEsol": 0.022, "PBEsol on the mesh": 0.022}, "spin_in_its_sphere_in_HSE06": {"s": 0.004, "p": 0.006}, "isotropic_a_MHz": {"PBEsol": 17.8, "PBEsol on the mesh": 14.2}, "core's_part_of_a_in_HSE06_MHz": -0.23, "axial_b_MHz": {"HSE06": 0.72, "DD-PBE0": 0.75, "r²SCAN": 0.64, "PBEsol": 0.96, "PBEsol on the mesh": 1.05}, "principal_values_in_HSE06_MHz": [12.9, 10.8, 10.7], "axis_of_b_in_HSE06": "0.80 0.46 0.37", "quadrupole_coupling_eQVzz/h_MHz": {"HSE06": 1.48, "DD-PBE0": 1.47, "r²SCAN": 1.47, "PBEsol": 1.44, "PBEsol on the mesh": 1.41}, "η_in_HSE06": 0.01}, {"nucleus": "²⁷Al", "count": 2, "place_Å": "1.42 4.42 2.45", "from_the_nearest_atom_with_the_most_spin_Å": 5.24, "neighbours": "4 N at 1.89 to 1.90 Å", "spin_on_each_atom": {"HSE06": 0.003, "DD-PBE0": 0.003, "r²SCAN": 0.003, "PBEsol": 0.003, "PBEsol on the mesh": 0.003}, "spin_in_its_sphere_in_HSE06": {"s": 0.001, "p": 0.001}, "isotropic_a_MHz": {"HSE06": 10.7, "DD-PBE0": 10.7, "r²SCAN": 11.4, "PBEsol": 11.6, "PBEsol on the mesh": 9.35}, "axial_b_MHz": {"HSE06": 0.47, "DD-PBE0": 0.47, "r²SCAN": 0.48, "PBEsol": 0.34, "PBEsol on the mesh": 0.43}, "principal_values_in_HSE06_MHz": [11.6, 10.3, 10.1], "axis_of_b_in_HSE06": "-0.11 0.98 0.18", "quadrupole_coupling_eQVzz/h_MHz": {"HSE06": 1.69, "DD-PBE0": 1.69, "r²SCAN": 1.67, "PBEsol": 1.58, "PBEsol on the mesh": 1.59}, "η_in_HSE06": 0.26}, {"nucleus": "²⁷Al", "count": 2, "place_Å": "1.42 2.64 -0.05", "from_the_nearest_atom_with_the_most_spin_Å": 3.0, "neighbours": "4 N at 1.88 to 1.91 Å", "spin_on_each_atom": {"HSE06": 0.026, "DD-PBE0": 0.026, "r²SCAN": 0.023, "PBEsol": 0.021, "PBEsol on the mesh": 0.023}, "spin_in_its_sphere_in_HSE06": {"s": -0.001, "d": 0.002}, "isotropic_a_MHz": {"HSE06": -10.3, "DD-PBE0": -10.1, "PBEsol": -6.24, "PBEsol on the mesh": -6.95}, "axial_b_MHz": {"HSE06": 1.23, "DD-PBE0": 1.24, "r²SCAN": 1.07, "PBEsol": 1.02, "PBEsol on the mesh": 1.21}, "principal_values_in_HSE06_MHz": [-11.6, -11.4, -7.79], "axis_of_b_in_HSE06": "0.21 0.95 -0.23", "quadrupole_coupling_eQVzz/h_MHz": {"HSE06": -2.25, "DD-PBE0": -2.24, "r²SCAN": -2.18, "PBEsol": -2.16, "PBEsol on the mesh": -2.15}, "η_in_HSE06": 0.6}, {"nucleus": "²⁷Al", "count": 1, "caution": "Some of these results are doubtful; see the notes after them.", "place_Å": "4.52 2.61 -0.05", "from_the_nearest_atom_with_the_most_spin_Å": 5.22, "neighbours": "4 N at 1.89 to 1.90 Å", "spin_on_each_atom": {"HSE06": 0.003, "DD-PBE0": 0.003, "r²SCAN": 0.003, "PBEsol": 0.003, "PBEsol on the mesh": 0.002}, "spin_in_its_sphere_in_HSE06": {"s": 0.001, "p": 0.001}, "isotropic_a_MHz": {"HSE06": 9.93, "DD-PBE0": 9.99, "r²SCAN": 10.5, "PBEsol": 12.0, "PBEsol on the mesh": 6.15}, "axial_b_MHz": {"HSE06": 0.32, "DD-PBE0": 0.32, "r²SCAN": 0.33, "PBEsol": 0.23, "PBEsol on the mesh": 0.29}, "principal_values_in_HSE06_MHz": [10.6, 9.72, 9.49], "axis_of_b_in_HSE06": "0.64 0.37 0.68", "quadrupole_coupling_eQVzz/h_MHz": {"HSE06": 1.82, "DD-PBE0": 1.82, "r²SCAN": 1.8, "PBEsol": 1.76, "PBEsol on the mesh": 1.73}, "η_in_HSE06": 0.15, "notes_on_the_results": {"caution": ["Between the one k-point and the mesh, PBEsol differs by over a third in this shell's largest hyperfine coupling, so every method is rough there."]}}, {"nucleus": "²⁷Al", "count": 2, "place_Å": "1.44 -0.99 2.51", "from_the_nearest_atom_with_the_most_spin_Å": 3.06, "neighbours": "4 N at 1.88 to 1.89 Å", "spin_on_each_atom": {"HSE06": 0.002, "DD-PBE0": 0.002, "r²SCAN": 0.001, "PBEsol": 0.003, "PBEsol on the mesh": 0.003}, "spin_in_its_sphere_in_HSE06": {"s": -0.001, "p": -0.001}, "isotropic_a_MHz": {"HSE06": -8.03, "DD-PBE0": -8.02, "r²SCAN": -8.18, "PBEsol": -6.03, "PBEsol on the mesh": -6.85}, "axial_b_MHz": {"HSE06": 0.27, "DD-PBE0": 0.27, "r²SCAN": 0.19, "PBEsol": 0.26, "PBEsol on the mesh": 0.29}, "principal_values_in_HSE06_MHz": [-8.54, -8.06, -7.49], "quadrupole_coupling_eQVzz/h_MHz": {"HSE06": -2.11, "DD-PBE0": -2.11, "r²SCAN": -2.01, "PBEsol": -2.02, "PBEsol on the mesh": -2.05}, "η_in_HSE06": 0.68}, {"nucleus": "¹⁴N", "count": 1, "place_Å": "2.97 1.72 -0.65", "from_the_nearest_atom_with_the_most_spin_Å": 3.49, "neighbours": "4 Al at 1.89 to 1.90 Å", "spin_on_each_atom": {"HSE06": 0.015, "DD-PBE0": 0.015, "r²SCAN": 0.015, "PBEsol": 0.012, "PBEsol on the mesh": 0.014}, "spin_in_its_sphere_in_HSE06": {"s": 0.002, "p": 0.005}, "isotropic_a_MHz": {"PBEsol": 7.04, "PBEsol on the mesh": 4.59}, "core's_part_of_a_in_HSE06_MHz": -0.25, "axial_b_MHz": {"HSE06": 0.51, "DD-PBE0": 0.51, "r²SCAN": 0.57, "PBEsol": 0.39, "PBEsol on the mesh": 0.53}, "principal_values_in_HSE06_MHz": [8.1, 6.58, 6.53], "axis_of_b_in_HSE06": "0.80 0.46 -0.40", "quadrupole_coupling_eQVzz/h_MHz": {"HSE06": -0.08, "DD-PBE0": -0.08, "r²SCAN": -0.08, "PBEsol": -0.05, "PBEsol on the mesh": -0.07}}], "agreement_between_methods": {"about": "Each is against HSE06. The overlap is 1 − Σ|s − s′|/Σ(|s| + |s′|) over all atoms, and is 1 where their spins are the same. The counts and the mean are over the shells above that have a principal value of 5 MHz or more in HSE06, and the mean is of the changes' sizes, in the principal value whose axis lies nearest to that of HSE06's largest. DD-PBE0 has nearly HSE06's share of exact exchange in this host, so their agreement is little test.", "DD-PBE0": {"overlap_of_the_atoms'_spins": 1.0, "shells_with_the_same_sign_of_a": "8 of 8", "same_strongest_shell": true, "mean_change_in_the_largest_principal_value_percent": 1}, "r²SCAN": {"overlap_of_the_atoms'_spins": 0.98, "shells_with_the_same_sign_of_a": "8 of 8", "same_strongest_shell": true, "mean_change_in_the_largest_principal_value_percent": 5}, "PBEsol": {"overlap_of_the_atoms'_spins": 0.91, "shells_with_the_same_sign_of_a": "8 of 8", "same_strongest_shell": true, "mean_change_in_the_largest_principal_value_percent": 19}}, "host_crystal": {"space_group": "P6_3mc", "primitive_cell_Å": ["3.1071 0.0000 0.0000", "-1.5536 2.6908 0.0000", "0.0000 0.0000 4.9789"], "supercell_matrix": [[-4, 0, 0], [1, -2, 2], [2, 5, 0]], "nearest_image_Å": 12.4}, "run_times": ["a rough start in PBEsol or PBEsol+U, an HSE06 relaxation, and the couplings in HSE06 and then in the three other methods, and in PBEsol on a mesh, in VASP (160 atoms): 3,732 s on 16 vCPUs (Intel Xeon)."]}